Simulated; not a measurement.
{"formula": "K3LiP2O7", "space_group": "C222_1", "property": "elastic stiffness", "method": {"name": "r²SCAN, from the stresses under strains of about 1% with the atoms relaxed, at 0 K", "program": "dft", "known_error": "In our tests of r²SCAN on semiconductors and insulators without moments, the bulk modulus was typically 6% from the measured one (167 crystals), and the shear modulus 4%, mostly too high (57)."}, "notes": ["The constants are the independent ones, in Voigt's notation, with x along a and y in the plane of a and b.", "The first three moduli are a polycrystal's, as Hill's means of Reuss's and Voigt's bounds, and they give the sound speeds and the Debye temperature. The hydrostatic bulk modulus is a single crystal's, in the limit of zero pressure. The minimum conductivity is Cahill's estimate of what vibrations alone would carry in the same solid fully disordered, at high temperature, and isn't the crystal's.", "An elastically stable crystal can still have unstable vibrations.", "The remaining notes are on the crystal's structure and ground state.", "The gap in r²SCAN is typically 20 to 30% too narrow, by our tests."], "structure": {"cell": {"a": 6.051, "b": 9.304, "c": 13.319}, "sites": [["K", "4a", 0.1345, 0, 0], ["K", "8c", 0.1201, 0.3437, 0.1234], ["Li", "4b", 0, 0.9892, 0.25], ["P", "8c", 0.134, 0.3078, 0.8447], ["O", "4b", 0, 0.6223, 0.25], ["O", "8c", 0.0192, 0.3235, 0.5659], ["O", "8c", 0.1577, 0.1001, 0.3523], ["O", "8c", 0.1865, 0.1521, 0.8187]], "relaxed_in": "r²SCAN", "starting_structure": "a calculated one from the Materials Project"}, "values": {"bulk_modulus_GPa": 43.8, "shear_modulus_GPa": 25.2, "young_modulus_GPa": 63.4, "poisson_ratio": 0.26, "elastically_stable": true, "elastic_constants_GPa": {"C11": 74.1, "C12": 33.1, "C13": 26.0, "C22": 76.7, "C23": 19.7, "C33": 86.1, "C44": 22.7, "C55": 24.7, "C66": 27.2}, "density_g_per_cm3": 2.64, "hydrostatic_bulk_modulus_GPa": 43.8, "bulk_modulus_bounds_GPa": [43.8, 43.8], "shear_modulus_bounds_GPa": [24.9, 25.5], "universal_anisotropy_index": 0.11, "bulk_over_shear_modulus": 1.74, "young_moduli_along_x_y_z_GPa": [56.0, 61.1, 75.9], "linear_compressibilities_along_x_y_z_per_TPa": [7.28, 7.94, 7.6], "longitudinal_sound_speed_km_per_s": 5.41, "transverse_sound_speed_km_per_s": 3.09, "mean_sound_speed_km_per_s": 3.43, "debye_temperature_K": 420, "minimum_lattice_thermal_conductivity_W_per_m_K": 1.1}, "ground_state": {"method": "r²SCAN", "program": "dft", "energy_above_hull_meV_per_atom": 0, "magnetic_order": "none"}, "run_times": {"this_property": ["r²SCAN relaxation in a fixed cell for the elastic constants, 7 runs (26 atoms, 64 k-points): from 20 s (2 steps) to 52 s (7 steps) on 16 vCPUs, summing to 4.6 min."]}}